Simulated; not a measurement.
{"formula": "Sc2ZrCuO", "space_group": "P4/mmm", "property": "electric field gradients and quadrupole couplings", "method": {"name": "r²SCAN", "program": "dft", "known_error": "In our tests on 74 crystals, 83 quadrupole couplings of various elements lay typically 10% from the measured ones, and within 25% four times in five, though small ones can be far off."}, "notes": ["The gradients are for atoms at rest. Vzz is the tensor's principal value of largest size. A coupling is the size of eQVzz/h, for the isotope's tabulated quadrupole moment Q (Stone, IAEA, INDC(NDS)-0833, 2021).", "The remaining notes are on the crystal's structure and ground state.", "r²SCAN binds monovalent Cu in oxides too weakly against divalent Cu and the metal, by about 0.1 eV for each Cu atom in our test against measurement. So it makes Cu₂O unstable against CuO and Cu, though the real one is stable."], "caution": "Some of these results are doubtful; see the notes after them.", "values": {"sites": {"Sc": {"Vzz_1e21_V_per_m2": 2.2, "asymmetry": 0.75, "isotope": "45Sc", "quadrupole_coupling_size_MHz": 11.7, "highest_NQR_line_MHz": 2.36}, "Zr": {"Vzz_1e21_V_per_m2": -2.23, "asymmetry": 0.0, "isotope": "91Zr", "quadrupole_coupling_size_MHz": 9.5, "highest_NQR_line_MHz": 2.85}, "Cu": {"Vzz_1e21_V_per_m2": 2.17, "asymmetry": 0.0, "Vzz_axis": "along c", "isotope": "63Cu", "quadrupole_coupling_size_MHz": 11.5, "highest_NQR_line_MHz": 5.76}, "O": {"Vzz_1e21_V_per_m2": 0.52, "asymmetry": 0.0, "isotope": "17O", "quadrupole_coupling_size_MHz": 0.324, "highest_NQR_line_MHz": 0.097}}}, "structure": {"cell": {"a": 4.298, "c": 4.412}, "sites": [["Sc", "2e", 0, 0.5, 0.5], ["Zr", "1a", 0, 0, 0], ["Cu", "1c", 0.5, 0.5, 0], ["O", "1b", 0, 0, 0.5]], "relaxed_in": "r²SCAN", "starting_structure": "a calculated one from the Alexandria database"}, "ground_state": {"method": "r²SCAN", "program": "dft", "energy_above_hull_meV_per_atom": 135, "magnetic_order": "none"}, "notes_on_the_results": {"notes": ["By Löwdin's projections, Cu's d orbitals hold 9.65 electrons, and dxy + dx²−y² − (dxz + dyz)/2 − dz² is +0.01, with z along the axis of Vzz. These counts move charge from anions to cations, so they compare only between sites with like neighbours, and to about 0.03 electron. A positive imbalance makes Vzz more positive, but uneven p orbitals, which aren't counted, often outweigh it.", "At Sc, Zr and O, a coarser mesh of k-points may change the gradient by up to a quarter, or by 0.04 × 10²¹ V/m² where it is small."]}, "run_times": {"this_property": ["r²SCAN single point with electric field gradients, 2 runs (5 atoms): 33 s (2,304 k-points) and 45 s (4,704 k-points) on 4 vCPUs (Intel Xeon).", "r²SCAN single point (5 atoms, 1,024 k-points): 22 s on 4 vCPUs (Intel Xeon).", "Together these used 6.7 vCPU-minutes."]}}